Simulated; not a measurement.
{"formula": "Ag2HgGeSe2S2", "space_group": "C2", "property": "infrared spectrum", "method": {"name": "r²SCAN+rVV10, from the harmonic vibrations at Γ and the Born charges, with the response to a field in r²SCAN", "program": "dft", "known_error": "In our tests of r²SCAN on 200 measured infrared and Raman lines of 41 crystals, half of the frequencies were within 1.6% and nine in ten within 7%, soft ones worst, but no intensity was compared with a measurement."}, "notes": ["By symmetry, the optical modes are 10A + 11B, seen in both Raman and infrared spectra.", "Only a few kinds of bond are examined in naming a mode's motion, so it may also stretch others.", "The lines are at their harmonic, transverse frequencies. Stability away from Γ wasn't calculated. Intensities are areas, averaged over directions and for a mole of the formula as it's written. A relative one has the largest as 100. Brackets give the direction of the field that is absorbed. Only the main shares of the kinetic energy are given.", "The values leave out spin–orbit coupling.", "The remaining notes are on the crystal's structure and ground state.", "r²SCAN+rVV10 puts Cu's and Ag's filled d levels too high, so such a compound's gap is typically 0.6 to 1.1 eV too narrow, and can close."], "caution": "Some of these results are doubtful; see the notes after them.", "structure": {"cell": {"a": 12.978, "b": 5.687, "c": 5.764, "beta": 115.45}, "sites": [["Ag", "4c", 0.2427, 0, 0.2915], ["Hg", "2a", 0, 0.3998, 0], ["Ge", "2b", 0, 0.9313, 0.5], ["Se", "4c", 0.1313, 0.1796, 0.829], ["S", "4c", 0.1072, 0.7241, 0.3598]], "relaxed_in": "r²SCAN+rVV10", "starting_structure": "a calculated one from the Open Quantum Materials Database"}, "values": {"infrared_active_lines": 21, "strongest_line_cm-1": 376, "its_intensity_km_per_mol": 423, "total_intensity_km_per_mol": 1805, "highest_polar_longitudinal_frequency_cm-1": 394, "lines": [{"frequency_cm-1": 23, "symmetry": "B (⊥ b)", "relative_intensity": 1, "raman_active": true, "kinetic_energy": "Hg 46%, Ag 36%"}, {"frequency_cm-1": 26, "symmetry": "A (∥ b)", "relative_intensity": 0, "raman_active": true, "kinetic_energy": "Ag 50%, Hg 38%"}, {"frequency_cm-1": 41, "symmetry": "B (⊥ b)", "relative_intensity": 1, "raman_active": true, "kinetic_energy": "Hg 55%"}, {"frequency_cm-1": 41, "symmetry": "A (∥ b)", "relative_intensity": 5, "raman_active": true, "kinetic_energy": "Ag 70%"}, {"frequency_cm-1": 55, "symmetry": "B (⊥ b)", "relative_intensity": 2, "raman_active": true, "kinetic_energy": "Ag 84%"}, {"frequency_cm-1": 62, "symmetry": "A (∥ b)", "relative_intensity": 0, "raman_active": true, "kinetic_energy": "Ag 83%"}, {"frequency_cm-1": 100, "symmetry": "A (∥ b)", "relative_intensity": 23, "raman_active": true, "kinetic_energy": "Se 35%, Ag 30%, Hg 17%"}, {"frequency_cm-1": 108, "symmetry": "B (⊥ b)", "relative_intensity": 9, "raman_active": true, "kinetic_energy": "Ag 40%, Se 26%, Ge 23%"}, {"frequency_cm-1": 126, "symmetry": "B (⊥ b)", "relative_intensity": 23, "raman_active": true, "kinetic_energy": "Ag 34%, Ge 20%, Se 19%"}, {"frequency_cm-1": 151, "symmetry": "B (⊥ b)", "relative_intensity": 2, "raman_active": true, "kinetic_energy": "Se 75%"}, {"frequency_cm-1": 157, "symmetry": "A (∥ b)", "relative_intensity": 10, "raman_active": true, "kinetic_energy": "Se 75%"}, {"frequency_cm-1": 166, "symmetry": "A (∥ b)", "relative_intensity": 0, "raman_active": true, "kinetic_energy": "Se 80%"}, {"frequency_cm-1": 183, "symmetry": "B (⊥ b)", "relative_intensity": 17, "raman_active": true, "kinetic_energy": "Se 62%, Ge 15%"}, {"frequency_cm-1": 224, "symmetry": "B (⊥ b)", "relative_intensity": 15, "raman_active": true, "kinetic_energy": "S 89%"}, {"frequency_cm-1": 227, "symmetry": "A (∥ b)", "relative_intensity": 3, "raman_active": true, "kinetic_energy": "Se 58%, Ge 28%"}, {"frequency_cm-1": 241, "symmetry": "B (⊥ b)", "relative_intensity": 9, "raman_active": true, "kinetic_energy": "S 73%, Se 15%"}, {"frequency_cm-1": 255, "symmetry": "A (∥ b)", "relative_intensity": 40, "raman_active": true, "kinetic_energy": "S 88%"}, {"frequency_cm-1": 257, "symmetry": "B (⊥ b)", "relative_intensity": 75, "raman_active": true, "kinetic_energy": "Ge 56%, Se 27%, S 15%"}, {"frequency_cm-1": 258, "symmetry": "A (∥ b)", "relative_intensity": 1, "raman_active": true, "kinetic_energy": "S 81%"}, {"frequency_cm-1": 350, "symmetry": "A (∥ b)", "relative_intensity": 89, "raman_active": true, "kinetic_energy": "S 82%, Ge 18%", "motion": "stretches Ge–S"}, {"frequency_cm-1": 376, "symmetry": "B (⊥ b)", "relative_intensity": 100, "raman_active": true, "kinetic_energy": "S 66%, Ge 33%", "motion": "stretches Ge–S"}]}, "ground_state": {"method": "r²SCAN+rVV10", "program": "dft", "energy_above_hull_meV_per_atom": 21, "magnetic_order": "none"}, "notes_on_the_results": {"notes": ["The second strongest line, at 350 cm⁻¹, is 89% as strong as the strongest, so a small error could make them change places.", "The Born charges, as means over directions and each element's atoms, are 1.10 for Ag, 2.74 for Hg, 2.91 for Ge, −1.77 for Se and −2.15 for S. A line's dipole needn't follow from the mean Born charges, since their principal values run from 1.97 to 3.27 for Hg, from −2.65 to −1.01 for Se and from −3.46 to −1.34 for S.", "The remaining notes are on the crystal's structure and ground state.", "The crystal's relaxation moved far from the starting structure."]}, "run_times": {"this_property": ["r²SCAN+rVV10 finite-difference Γ-point phonons with their ground state (8 atoms, 200 k-points): 3.1 min on 16 vCPUs (AMD EPYC).", "r²SCAN DFPT permittivity and Born charges with their ground state (8 atoms, 200 k-points, further k-points of its own for the field's response): 72 s on 16 vCPUs (AMD EPYC).", "Together these used 69 vCPU-minutes."]}}